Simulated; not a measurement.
{"formula": "CoIr6Zn", "space_group": "C2/m", "property": "Bader charges", "method": {"name": "r²SCAN, with Bader's analysis of the density", "program": "our DFT code", "known_error": "In our tests on over 100 crystals, our DFT code's and VASP's mean charges of an element differed by 0.01 e in the median, and by about 0.3 e at most, in perchlorates, where our DFT code's match a calculation with all the electrons."}, "notes": ["Sites are numbered by element in the order of the structure's list, and are given only where an element's atoms differ by 0.05 e or more.", "A Bader charge is not an oxidation state: in a salt it's usually smaller, and in an alloy it also counts how the atoms share the space.", "Our own script averages the atoms' charges, and gives any maximum of the density on a bond between two like atoms of a non-metal or metalloid to those atoms.", "Electrons between the atoms, as in an electride, count as an atom's unless the density has a maximum there.", "The values leave out spin–orbit coupling.", "The remaining notes are on the crystal's structure and ground state.", "r²SCAN puts the magnetic metals Cr, Fe and Co too low in energy beside many of their compounds, so one that has been made can seem unstable, most of all where that element is among its competing phases.", "r²SCAN can give a metal moments that are too large, or that the real one lacks, and can choose the wrong order."], "caution": "The crystal's structure or ground state is in some doubt; see the notes after the results.", "values": {"mean_charges_e": {"Co": 0.59, "Ir": -0.21, "Zn": 0.67}, "charges_of_unlike_sites_e": {"Ir1": -0.26, "Ir2": -0.22, "Ir3": -0.15}, "mean_basin_volumes_Å3": {"Co": 9.3, "Ir": 15.2, "Zn": 9.3}}, "structure": {"cell": {"a": 8.469, "b": 3.81, "c": 7.644, "beta": 116.86}, "sites": [["Co", "2a", 0, 0, 0], ["Ir", "4i", 0.2484, 0, 0.373], ["Ir", "4i", 0.2517, 0, 0.8771], ["Ir", "4i", 0.4996, 0, 0.7551], ["Zn", "2c", 0, 0, 0.5]], "relaxed_in": "r²SCAN", "starting_structure": "a calculated one from the Alexandria database"}, "ground_state": {"method": "r²SCAN", "program": "our DFT code", "energy_above_hull_meV_per_atom": 21, "magnetic_order": "antiferromagnetic", "kind_of_order_is_decided_in_this_method": false}, "notes_on_the_results": {"notes": ["The remaining notes are on the crystal's structure and ground state.", "The magnetic order is undecided, since the lowest states are too close to rank with confidence."]}, "run_times": {"this_property": ["Our DFT code, r²SCAN single point with Bader charges (16 atoms, 480 k-points, spin-polarised): 1.7 min on 16 vCPUs (AMD EPYC)."]}}